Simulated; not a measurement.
{"material": "amorphous SiO₂/largely crystalline HfO₂ with an oxide layer of 50% La and 50% Pa", "family": "dipole layers between amorphous silica and largely crystalline hafnia", "design": {"dopant": "La", "codopant": "Pa", "share": 50}, "added_cations_1e14_per_cm2": {"La": 3.63, "Pa": 3.63}, "method": "Learned potentials made this structure. NEP89 quenched the two films, and PET-MAD relaxed them, and then, with every mass set to 25 u, melted the middle of the stack at 5000 K, held it at 3200 K for 4.5 ps, cooled it to 1400 K in 9 ps and then to 100 K, and relaxed it. r²SCAN at 500 eV (PAW, Γ point, dipole correction) then relaxed it for up to 12 steps, towards 0.12 eV/Å. Atoms tagged 0 stayed where the potentials put them, and those tagged 2 moved as one body. The undoped stacks' and crystalline oxides' values were calculated beforehand in the DFT code, with the same PAW files. A threshold shift is the vacuum step of a blank, which is the same stack with a layer of HfO₂, less this stack's.", "check_against_measurements": "This method missed its check: for six elements, differences between mean shifts were 0.32 V off, where 0.25 was allowed and predicting no change gives 0.44. That supports a large change's direction, and not its size. The other quantities are unchecked. No measured shift was compared for Pa.", "limits": "There is no silicon channel, gate metal or fixed charge, and the layer was put at the interface by hand. The potentials have no explicit long-range electrostatics. PET-MAD's energies favour large dipoles more than r²SCAN's do, so it probably exaggerates differences between layers. The slab's free faces can set its gap. The melt's height is fixed by an assumed volume for each oxide, which the added thickness mostly repeats.", "note": "This is one small glass. Its step scatters from glass to glass by 0.6 to 1.2 V, depending on the layer, so only the mean of many is a prediction. A state's shares are as the DFT code divides it among the atoms, and another division would give other shares.", "zero_of_the_shifts": "The blank only adds HfO₂ to HfO₂, which should shift nothing, yet its vacuum step lies 0.26 ± 0.05 V from that of the stack with no layer, for an unknown cause. So the zero of these shifts is unsure by about that much, and those from the blank were mostly more negative than the measured ones.", "threshold_shift_of_all_cells_V": {"mean": -0.387, "standard_error": 0.07, "cells": 128, "mean_from_the_stack_with_no_layer": -0.122}, "r2SCAN": {"vacuum_step_hafnia_less_silica_eV": -1.197, "slab_gap_eV": 3.179, "highest_filled_state_shares": {"O": 0.95, "Si": 0.0, "Hf": 0.04, "La": 0.0, "Pa": 0.01}, "lowest_empty_state_shares": {"O": 0.1, "Si": 0.0, "Hf": 0.0, "La": 0.0, "Pa": 0.9}, "threshold_shift_V": 0.449, "largest_force_left_eV_per_angstrom": 0.093, "dopants": {"La": {"effective_coordination_number": 5.11, "oxygen_bond_angstrom": 2.435, "share_of_its_oxygens_on_Si": 0.39, "share_of_its_oxygens_on_Hf": 0.56}, "Pa": {"effective_coordination_number": 5.48, "oxygen_bond_angstrom": 2.183, "share_of_its_oxygens_on_Si": 0.21, "share_of_its_oxygens_on_Hf": 0.58}}, "Si_O_Si_bridges": 41, "oxygens_on_one_Si": 14, "O_O_bonds": 0}, "structure_from_the_learned_potentials": {"cell_angstrom": [10.5, 10.5, 29.0], "elements": "O Si Si O Si Si O O O O O O O O Si Si O Si O O Si O Si O O O O O O O O O Si Si Si Si O Si O O O O O O O O O Si Si Si O O Si O Si Si Si O O Si O Si O O O O O O O O Si O O O O Hf O Hf Hf O O Hf O O Hf O O O O O O O O O Hf O O O O Hf Hf O Hf Hf Hf O O Hf O Hf O O Hf Hf Hf O Hf O Hf Hf O Hf O O O O O O O O O O O O Hf O O Hf O O Hf Hf O O O O O La O Pa O Pa O O La Pa O O Pa O La O O O La O O O", "tags": "001111010100100111101010100001111000001110011111100001000101111000001001212112212111211222221112121212211222212222211212111111122121111222211212111111111111111111111111", "positions_angstrom": [[3.792, 8.636, 7.407], [7.759, 6.128, 5.674], [9.775, 1.237, 9.249], [6.664, 5.793, 10.177], [10.5, 8.699, 8.674], [0.595, 7.937, 11.558], [2.529, 9.743, 5.478], [4.154, 5.426, 9.657], [0.84, 8.974, 7.281], [9.493, 7.435, 8.587], [9.82, 1.981, 7.809], [0.315, 0.647, 5.789], [0.839, 8.291, 9.985], [5.934, 2.507, 5.383], [5.158, 8.145, 8.148], [7.263, 0.798, 11.029], [9.23, 6.384, 18.691], [3.222, 0.983, 8.875], [7.028, 1.502, 12.428], [5.305, 6.587, 7.766], [1.786, 2.179, 11.007], [7.894, 6.068, 7.285], [5.232, 6.479, 10.369], [7.062, 10.428, 5.338], [6.586, 3.246, 9.444], [6.581, 5.103, 5.226], [7.075, 1.338, 7.536], [5.059, 8.904, 5.1], [7.426, 7.683, 5.265], [5.125, 8.01, 9.766], [8.431, 8.499, 15.077], [5.732, 7.654, 14.19], [7.504, 4.386, 10.243], [0.003, 4.905, 5.813], [1.467, 10.311, 6.562], [2.9, 5.617, 5.607], [6.392, 8.9, 7.405], [5.436, 4.038, 5.691], [5.347, 4.909, 13.72], [2.334, 3.597, 18.104], [6.013, 0.807, 10.02], [0.161, 3.307, 5.659], [8.515, 2.015, 5.487], [8.047, 4.187, 11.742], [0.423, 1.868, 10.203], [9.827, 10.137, 8.995], [2.919, 2.274, 9.844], [5.656, 4.437, 16.557], [6.086, 1.805, 8.752], [7.073, 1.446, 5.917], [10.377, 5.223, 7.412], [4.625, 1.343, 8.115], [3.629, 8.592, 5.771], [8.853, 4.81, 9.417], [6.535, 8.962, 5.766], [9.963, 1.967, 6.189], [4.356, 5.309, 8.031], [4.135, 9.882, 12.621], [9.2, 5.596, 5.092], [5.991, 6.325, 13.274], [3.158, 10.227, 9.978], [2.883, 9.963, 11.615], [8.473, 1.464, 10.164], [1.372, 5.433, 5.139], [4.016, 4.548, 5.02], [2.956, 5.472, 7.232], [5.168, 4.098, 7.306], [2.117, 0.875, 7.636], [1.795, 3.367, 12.085], [3.246, 7.139, 5.199], [9.157, 5.873, 8.264], [2.0, 8.642, 12.089], [4.277, 7.406, 23.98], [7.655, 4.207, 20.193], [0.779, 10.22, 23.935], [9.461, 10.445, 19.982], [4.242, 9.307, 20.228], [0.779, 3.6, 22.445], [4.279, 8.852, 22.458], [6.113, 4.159, 18.169], [6.031, 5.015, 21.964], [0.576, 7.535, 18.675], [7.641, 9.34, 17.532], [3.865, 6.148, 19.098], [4.278, 3.599, 22.448], [3.405, 0.638, 15.36], [2.339, 8.623, 18.375], [6.031, 10.265, 21.974], [0.778, 4.966, 23.92], [7.776, 10.219, 23.935], [7.781, 4.966, 23.92], [2.529, 5.014, 21.964], [10.168, 0.35, 18.097], [2.697, 1.043, 18.309], [9.624, 4.803, 19.808], [7.776, 2.162, 23.976], [4.847, 8.763, 17.009], [7.776, 7.406, 23.979], [7.623, 6.488, 13.054], [6.028, 6.262, 23.55], [2.403, 10.151, 19.716], [4.276, 2.16, 23.978], [0.779, 8.853, 22.461], [7.476, 2.459, 18.452], [0.778, 2.209, 18.524], [2.529, 2.485, 22.163], [9.529, 7.739, 22.169], [7.778, 8.853, 22.459], [9.527, 10.266, 21.979], [0.834, 7.778, 15.487], [6.028, 7.739, 22.168], [2.528, 10.266, 21.976], [9.528, 6.26, 23.55], [9.527, 1.018, 23.559], [2.528, 6.261, 23.55], [0.802, 3.593, 20.28], [5.811, 5.312, 19.828], [0.778, 2.162, 23.975], [3.088, 2.248, 16.53], [6.028, 1.014, 23.557], [7.103, 4.739, 15.889], [3.556, 7.202, 17.302], [10.037, 8.194, 17.035], [0.603, 8.933, 20.227], [6.361, 10.293, 14.552], [4.972, 6.616, 11.957], [7.91, 9.124, 20.308], [9.527, 2.487, 22.165], [4.282, 10.218, 23.932], [8.002, 1.733, 16.648], [4.279, 4.965, 23.921], [0.967, 6.017, 19.868], [4.973, 3.024, 16.163], [0.955, 1.959, 16.42], [2.571, 4.725, 19.758], [9.529, 5.014, 21.963], [6.026, 2.486, 22.164], [7.777, 3.601, 22.446], [2.529, 7.74, 22.168], [1.58, 6.601, 17.088], [9.422, 5.431, 12.918], [2.528, 1.016, 23.558], [0.83, 0.983, 20.16], [0.778, 7.406, 23.979], [10.381, 6.399, 14.47], [8.293, 1.475, 19.916], [7.522, 9.708, 11.323], [0.765, 1.915, 14.11], [9.82, 8.587, 12.337], [6.091, 9.424, 19.014], [6.05, 0.943, 18.63], [4.485, 9.43, 14.773], [4.67, 5.718, 16.5], [4.34, 3.931, 20.366], [7.426, 2.682, 14.29], [7.911, 9.226, 13.284], [0.534, 9.751, 15.186], [9.006, 0.7, 14.219], [9.24, 10.393, 16.262], [1.995, 0.832, 11.987], [7.835, 6.953, 16.921], [2.899, 7.796, 15.22], [9.506, 3.357, 18.391], [0.457, 6.317, 11.83], [2.998, 4.936, 13.445], [9.625, 3.689, 13.845], [6.377, 7.073, 18.969], [2.527, 3.407, 14.858]]}, "structure_after_r2SCAN": {"cell_angstrom": [10.5, 10.5, 29.0], "elements": "O Si Si O Si Si O O O O O O O O Si Si O Si O O Si O Si O O O O O O O O O Si Si Si Si O Si O O O O O O O O O Si Si Si O O Si O Si Si Si O O Si O Si O O O O O O O O Si O O O O Hf O Hf Hf O O Hf O O Hf O O O O O O O O O Hf O O O O Hf Hf O Hf Hf Hf O O Hf O Hf O O Hf Hf Hf O Hf O Hf Hf O Hf O O O O O O O O O O O O Hf O O Hf O O Hf Hf O O O O O La O Pa O Pa O O La Pa O O Pa O La O O O La O O O", "tags": "001111010100100111101010100001111000001110011111100001000101111000001001212112212111211222221112121212211222212222211212111111122121111222211212111111111111111111111111", "positions_angstrom": [[3.792, 8.636, 7.407], [7.759, 6.128, 5.674], [9.799, 1.212, 9.233], [6.699, 5.751, 10.152], [10.525, 8.674, 8.664], [0.738, 7.856, 11.444], [2.529, 9.743, 5.478], [4.172, 5.418, 9.66], [0.84, 8.974, 7.281], [9.488, 7.43, 8.617], [9.82, 1.981, 7.809], [0.315, 0.647, 5.789], [0.97, 8.233, 9.879], [5.934, 2.507, 5.383], [5.158, 8.145, 8.148], [7.31, 0.664, 10.939], [9.49, 6.225, 18.461], [3.236, 0.959, 8.847], [7.097, 1.302, 12.366], [5.305, 6.587, 7.766], [1.821, 2.128, 10.964], [7.894, 6.068, 7.285], [5.278, 6.46, 10.342], [7.062, 10.428, 5.338], [6.564, 3.212, 9.454], [6.581, 5.103, 5.226], [7.075, 1.338, 7.536], [5.059, 8.904, 5.1], [7.426, 7.683, 5.265], [5.158, 7.997, 9.765], [8.669, 8.465, 14.928], [6.016, 7.632, 14.059], [7.525, 4.332, 10.227], [0.003, 4.905, 5.813], [1.467, 10.311, 6.562], [2.9, 5.617, 5.607], [6.392, 8.9, 7.405], [5.436, 4.038, 5.691], [5.596, 4.846, 13.598], [2.619, 3.486, 17.914], [6.033, 0.724, 9.973], [0.161, 3.307, 5.659], [8.515, 2.015, 5.487], [8.084, 4.093, 11.714], [0.435, 1.831, 10.206], [9.873, 10.111, 9.016], [2.939, 2.252, 9.806], [5.929, 4.38, 16.346], [6.086, 1.778, 8.751], [7.073, 1.446, 5.917], [10.377, 5.223, 7.412], [4.625, 1.343, 8.115], [3.629, 8.592, 5.771], [8.862, 4.778, 9.394], [6.535, 8.962, 5.766], [9.963, 1.967, 6.189], [4.356, 5.309, 8.031], [4.251, 9.837, 12.525], [9.2, 5.596, 5.092], [6.202, 6.276, 13.163], [3.213, 10.185, 9.91], [2.986, 9.906, 11.543], [8.469, 1.435, 10.098], [1.372, 5.433, 5.139], [4.016, 4.548, 5.02], [2.956, 5.472, 7.232], [5.168, 4.098, 7.306], [2.117, 0.875, 7.636], [1.843, 3.317, 12.038], [3.246, 7.139, 5.199], [9.157, 5.873, 8.264], [2.134, 8.556, 11.99], [4.547, 7.258, 23.753], [7.912, 4.035, 19.969], [1.05, 10.072, 23.708], [9.721, 10.29, 19.758], [4.501, 9.18, 20.0], [1.049, 3.452, 22.218], [4.55, 8.704, 22.231], [6.394, 4.095, 17.946], [6.301, 4.867, 21.737], [0.817, 7.379, 18.468], [7.932, 9.298, 17.437], [4.123, 6.038, 18.909], [4.548, 3.451, 22.221], [3.639, 0.569, 15.254], [2.569, 8.506, 18.164], [6.301, 10.117, 21.747], [1.048, 4.817, 23.694], [8.047, 10.071, 23.708], [8.051, 4.818, 23.694], [2.799, 4.866, 21.738], [10.458, 0.243, 17.893], [2.947, 0.933, 18.14], [9.886, 4.655, 19.587], [8.046, 2.014, 23.749], [5.12, 8.654, 16.873], [8.046, 7.258, 23.752], [7.826, 6.462, 12.887], [6.298, 6.114, 23.324], [2.644, 10.021, 19.511], [4.547, 2.012, 23.752], [1.049, 8.705, 22.234], [7.699, 2.342, 18.273], [1.053, 2.08, 18.354], [2.8, 2.337, 21.936], [9.799, 7.591, 21.942], [8.049, 8.705, 22.232], [9.798, 10.117, 21.752], [1.078, 7.699, 15.311], [6.298, 7.59, 21.941], [2.798, 10.118, 21.749], [9.798, 6.112, 23.324], [9.797, 0.87, 23.333], [2.798, 6.113, 23.324], [1.082, 3.456, 20.066], [6.072, 5.21, 19.621], [1.049, 2.014, 23.748], [3.368, 2.191, 16.368], [6.298, 0.866, 23.33], [7.37, 4.723, 15.683], [3.81, 7.109, 17.148], [10.279, 8.104, 16.848], [0.862, 8.783, 20.01], [6.542, 10.206, 14.456], [5.065, 6.586, 11.938], [8.185, 8.948, 20.108], [9.798, 2.338, 21.938], [4.553, 10.07, 23.705], [8.266, 1.65, 16.461], [4.55, 4.817, 23.694], [1.22, 5.878, 19.66], [5.284, 2.952, 15.933], [1.229, 1.882, 16.265], [2.842, 4.607, 19.564], [9.8, 4.866, 21.736], [6.297, 2.338, 21.937], [8.047, 3.453, 22.219], [2.799, 7.592, 21.941], [1.838, 6.488, 16.883], [9.596, 5.337, 12.794], [2.799, 0.868, 23.331], [1.063, 0.842, 19.987], [1.049, 7.258, 23.752], [10.592, 6.333, 14.299], [8.487, 1.269, 19.697], [7.632, 9.577, 11.173], [0.945, 1.865, 14.017], [9.975, 8.539, 12.204], [6.363, 9.371, 18.88], [6.236, 0.884, 18.376], [4.69, 9.367, 14.67], [4.919, 5.633, 16.303], [4.618, 3.808, 20.138], [7.584, 2.571, 14.157], [8.075, 9.133, 13.133], [0.787, 9.672, 15.035], [9.175, 0.53, 14.06], [9.474, 10.281, 16.099], [2.078, 0.769, 11.919], [8.058, 6.873, 16.737], [3.161, 7.739, 15.069], [9.767, 3.192, 18.213], [0.578, 6.238, 11.668], [3.241, 4.856, 13.305], [9.779, 3.612, 13.734], [6.618, 6.982, 18.755], [2.801, 3.312, 14.71]]}, "run_times": ["melt and quench of 2 cells with the learned potential PET-MAD, 64 runs (168 atoms): 1,933 to 6,230 s each on 4 vCPUs (AMD EPYC, Intel Xeon).", "r²SCAN relaxation, 128 runs (168 atoms): 371 to 2,107 s each on 16 vCPUs (AMD EPYC, Intel Xeon).", "HSE06 single point, 4 runs (168 atoms): 621 to 896 s each on 16 vCPUs (AMD EPYC, Intel Xeon)."]}